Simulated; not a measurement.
{"formula": "Bi4Se5S", "space_group": "C2/m", "property": "band gap under pressure", "method": {"name": "r²SCAN+rVV10, from cells of slightly less and more volume with the shape and atoms relaxed, at 0 K", "program": "dft", "known_error": "In our tests of r²SCAN on nine mostly stiff crystals without moments, the gap's dE/d ln V was on average 1.0 eV from the measured one and its dE/dP 7 meV per GPa, though a soft crystal's error per GPa can be many times that."}, "notes": ["The remaining notes are on the crystal's structure and ground state.", "Without spin–orbit coupling, the gap in r²SCAN+rVV10 of a compound of Pb, Bi or Po can be far wider than the real one, as it is in PbTe and Bi₂Te₃.", "With spin–orbit coupling a gap in r²SCAN+rVV10 is usually too narrow, so it needn't be nearer the real one than the gap without."], "caution": "Some of these results are doubtful; see the notes after them.", "structure": {"cell": {"a": 18.18, "b": 4.14, "c": 8.152, "beta": 104.35}, "sites": [["Bi", "4i", 0.1759, 0, 0.591], ["Bi", "4i", 0.485, 0, 0.2377], ["Se", "2a", 0, 0, 0], ["Se", "4i", 0.3333, 0, 0.6702], ["Se", "4i", 0.3331, 0, 0.156], ["S", "2c", 0, 0, 0.5]], "relaxed_in": "r²SCAN+rVV10", "starting_structure": "a calculated one from the Alexandria database"}, "values": {"gap_slope_with_pressure_meV_per_GPa": -67.0, "gap_slope_with_log_volume_eV": 2.11, "least_direct_gap_slope_with_log_volume_eV": 0.64, "hydrostatic_bulk_modulus_GPa": 31.5}, "ground_state": {"method": "r²SCAN+rVV10", "program": "dft", "energy_above_hull_meV_per_atom": 87, "band_gap_eV": 0.3, "band_gap_with_spin_orbit_eV": 0.0, "magnetic_order": "none"}, "notes_on_the_results": {"notes": ["With 1% less and more volume (steps of 0.01 in ln V), and the shape and atoms relaxed, the pressure changes by +0.32 and −0.30 GPa, which is a bulk modulus of 31.5 GPa. Each 1% of volume changes a by 0.29%, b by 0.18% and c by 0.38%, and the angles too.", "The r²SCAN+rVV10 gap changes by −22 meV when squeezed and by +20 meV when stretched, so dE/d ln V is 2.11 eV and dE/dP is −67.0 meV per GPa.", "The least direct gap changes by −7 meV when squeezed and by +6 meV when stretched, so its dE/d ln V is 0.64 eV and its dE/dP is −20.5 meV per GPa.", "A slope of under 1 eV in the volume is within the method's error, so even its sign is unsure.", "Spin–orbit coupling closes the gap in r²SCAN+rVV10, so these values, which leave it out, may be far off."]}, "run_times": {"this_property": ["r²SCAN+rVV10 relaxation in a fixed cell, 7 runs (10 atoms, 135 k-points): from 10 s (1 step) to 33 s (6 steps) on 16 vCPUs (AMD EPYC), summing to 2.8 min.", "r²SCAN+rVV10 single point with band energies, 3 runs (10 atoms, bands at 159 k-points): from 15 s to 21 s (both of those: 96 k-points) on 16 vCPUs (AMD EPYC), summing to 51 s.", "Together these used 59 vCPU-minutes."]}}